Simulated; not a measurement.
{"formula": "SrCo6Ga12", "space_group": "R-3m", "property": "Bader charges", "method": {"name": "r²SCAN, with Bader's analysis of the density", "program": "our DFT code", "known_error": "In our tests on over 100 crystals, our DFT code's and VASP's mean charges of an element differed by 0.01 e in the median, and by about 0.3 e at most, in perchlorates, where our DFT code's match a calculation with all the electrons."}, "notes": ["A Bader charge is not an oxidation state: in a salt it's usually smaller, and in an alloy it also counts how the atoms share the space.", "Our own script averages the atoms' charges, and gives any maximum of the density on a bond between two like atoms of a non-metal or metalloid to those atoms.", "Electrons between the atoms, as in an electride, count as an atom's unless the density has a maximum there.", "The remaining notes are on the crystal's structure and ground state.", "r²SCAN puts the magnetic metals Cr, Fe and Co too low in energy beside many of their compounds, so one that has been made can seem unstable, most of all where that element is among its competing phases."], "caution": "The crystal's structure or ground state is in some doubt; see the notes after the results.", "values": {"mean_charges_e": {"Sr": 1.42, "Co": -0.47, "Ga": 0.12}, "mean_basin_volumes_Å3": {"Sr": 19.4, "Co": 14.1, "Ga": 15.4}}, "structure": {"cell": {"a": 10.911, "c": 8.415}, "sites": [["Sr", "3a", 0, 0, 0], ["Co", "18h", 0.1389, 0.8611, 0.5902], ["Ga", "18g", 0.3818, 0, 0.5], ["Ga", "18h", 0.0905, 0.9095, 0.3303]], "relaxed_in": "r²SCAN", "starting_structure": "a calculated one from the Alexandria database"}, "ground_state": {"method": "r²SCAN", "program": "our DFT code", "energy_above_hull_meV_per_atom": 103, "magnetic_order": "antiferromagnetic"}, "notes_on_the_results": {"notes": ["The remaining notes are on the crystal's structure and ground state.", "DFT often gives a metal weak moments that the real one lacks, so this one's may not be real."]}, "run_times": {"this_property": ["Our DFT code, r²SCAN single point with Bader charges (38 atoms, 175 k-points, spin-polarised): 2.9 min on 16 vCPUs (Intel Xeon)."]}}